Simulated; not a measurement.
{"formula": "Sm2BiO2", "space_group": "I4/mmm", "property": "shifts of the vibrations at Γ with pressure", "method": {"name": "harmonic modes at Γ, from force constants by perturbation theory in r²SCAN, in cells with 2% less and more volume, with the shape and atoms relaxed", "program": "Our DFT code, with our own scripts for the modes and their slopes", "known_error": "In our only test on a metal, Sb, the slope was nearly twice the measured one, while in 14 insulators without moments, half of 62 measured slopes, all under 10 cm⁻¹ per GPa, were met within 0.4."}, "notes": ["A Grüneisen parameter is −d ln ν/d ln V, and a slope is that times the frequency over the bulk modulus, both at zero pressure and 0 K.", "In our tests, two codes' Grüneisen parameters differed by up to 0.15 for lines above 170 cm⁻¹, and mostly by up to 0.4 for those from 90 to 150, and none under 90 was compared. For a line near 90 cm⁻¹ that pressure softens fast, they were −5.9 and −4.4.", "In our tests on 20 non-magnetic metals in r²SCAN, 1.5 times the k-points along each axis changed the highest line's Grüneisen parameter by 3% or less in 18, and by 10 and 14% in the other two.", "The k-points can move a metal's low modes far: in our tests a denser mesh raised one by half in one metal, and made a large imaginary one real in another.", "Wavevectors q are in the reciprocal axes of the conventional cell.", "The vibrations are calculated without spin–orbit coupling, which can shift them with such heavy atoms.", "Our tests of these vibrations against measurement had no crystal with a partly filled 4f shell in the core.", "The remaining notes are on the crystal's structure and ground state.", "Sm is calculated as trivalent, with its 4f electrons held in the core, so their moment and levels are left out. Its PAW file is pslibrary's, regenerated with an added f projector that was set by agreement with VASP.", "The ground state's values with spin–orbit coupling are our DFT code's without it, plus the changes that VASP finds in r²SCAN, since our DFT code can't add it with our PAW files that hold 4f electrons in the core."], "caution": "Some of these results are doubtful; see the notes after them.", "structure": {"cell": {"a": 3.95, "c": 13.775}, "sites": [["Sm", "4e", 0, 0, 0.3337], ["Bi", "2a", 0, 0, 0], ["O", "4d", 0, 0.5, 0.25]], "relaxed_in": "r²SCAN", "starting_structure": "a calculated one from the Materials Project"}, "values": {"highest_mode_slope_cm-1_per_GPa": 6.5, "highest_mode_gruneisen_parameter": 0.9, "least_gruneisen_parameter_of_modes_from_50_cm-1": 0.6, "modes": [{"frequency_cm-1": 55, "symmetry": "Eu", "allowed_in": "infrared", "gruneisen_parameter": 4.1, "slope_cm-1_per_GPa": 3.2, "kinetic_energy_and_motion": "Bi 61%, Sm 36%"}, {"frequency_cm-1": 96, "symmetry": "A2u", "allowed_in": "infrared", "gruneisen_parameter": 2.2, "slope_cm-1_per_GPa": 3.0, "kinetic_energy_and_motion": "Bi 61%, Sm 37%"}, {"frequency_cm-1": 123, "symmetry": "Eg", "allowed_in": "Raman", "gruneisen_parameter": 0.6, "slope_cm-1_per_GPa": 1.1, "kinetic_energy_and_motion": "Sm 99%"}, {"frequency_cm-1": 194, "symmetry": "A1g", "allowed_in": "Raman", "gruneisen_parameter": 0.89, "slope_cm-1_per_GPa": 2.4, "kinetic_energy_and_motion": "Sm 100%"}, {"frequency_cm-1": 355, "symmetry": "B1g", "allowed_in": "Raman", "gruneisen_parameter": 0.78, "slope_cm-1_per_GPa": 3.9, "kinetic_energy_and_motion": "O 100%; stretches Sm–O"}, {"frequency_cm-1": 373, "symmetry": "Eu", "allowed_in": "infrared", "gruneisen_parameter": 1.14, "slope_cm-1_per_GPa": 6.0, "kinetic_energy_and_motion": "O 91%; stretches Sm–O"}, {"frequency_cm-1": 437, "symmetry": "A2u", "allowed_in": "infrared", "gruneisen_parameter": 0.8, "slope_cm-1_per_GPa": 4.9, "kinetic_energy_and_motion": "O 93%; stretches Sm–O"}, {"frequency_cm-1": 515, "symmetry": "Eg", "allowed_in": "Raman", "gruneisen_parameter": 0.9, "slope_cm-1_per_GPa": 6.5, "kinetic_energy_and_motion": "O 99%; stretches Sm–O"}], "bulk_modulus_GPa": 71, "percent_change_of_axes_for_1_percent_of_volume": {"a": 0.27, "c": 0.45}}, "ground_state": {"method": "r²SCAN", "program": "our DFT code", "energy_above_hull_meV_per_atom": 0, "magnetic_order_without_4f_moments": "none"}, "notes_on_the_results": {"notes": ["If it's really a metal, free electrons largely hide the infrared lines.", "Its harmonic spectrum, by frozen waves, has a mode of 23i cm⁻¹ at q = (1/4, 1/4, 0), so the crystal may distort at 0 K, and all of this is for the undistorted structure."]}, "run_times": {"this_property": ["Our DFT code, r²SCAN relaxation in a fixed cell, 5 runs (5 atoms, 800 k-points): from 18 s (1 step) to 31 s (3 steps) on 4 vCPUs (Intel Xeon), summing to 2.2 min.", "Our DFT code, r²SCAN DFPT Γ-point phonons with their ground state, 3 runs (5 atoms, 800 k-points): 92 s to 7.2 min each on 16 vCPUs (Intel Xeon), summing to 16 min.", "Together these used 4.3 vCPU-hours."]}}